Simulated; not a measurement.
{"formula": "TiGe2O6", "space_group": "C2/c", "property": "point defect", "of": {"defect": "Ti vacancy"}, "method": {"name": "r²SCAN supercell at one k-point, searched from several starting structures in PBEsol, corrected for its size, and set against HSE06's band edges", "program": "VASP 6.6.1, with our DFT code for the band edges and the permittivity, and pydefect 0.10.1 for the correction", "known_error": "This sort of defect wasn't checked systematically, but donors' levels deeper than 0.1 eV were 0.4 eV from measured ones on average, and anion vacancies' 0.6 eV; formation energies were 0.5 eV off for Schottky and Frenkel pairs, nearly all in halides, and a like calculation of neutral oxygen vacancies was 0.8 eV off."}, "notes": ["Charges from +4 to −4 were calculated, in a supercell of 72 atoms whose images lie 10.0 Å apart. There, at one mean-value k-point, away from Γ, VASP relaxed 62 defect structures with PBEsol, and then, with r²SCAN, the best at each charge that the defect held. A relaxation stops, often at its first step in the second functional, once it is predicted to gain under 4 meV more in the first or 8 meV in the second, and that gain is counted. One that runs out of steps may have up to 50 meV left. The size correction (after Kumagai and Oba) uses a static permittivity of 9.3 to 13.0 by axis.", "Each charge's spin was chosen at a k-point that splits degenerate levels, and in PBEsol unless another came close there, so a higher one may be the true one. Only the nearest neighbours are listed, so longer bonds may be left out.", "The remaining notes are on the crystal's structure and ground state.", "In a wide-gap oxide of Ti, V, Nb, Ta, Mo or W, the gap in r²SCAN is typically 0 to 15% below the measured edge of absorption, by our tests."], "caution": "Some of these results are doubtful; see the notes after them.", "values": {"stable_charges": null, "transition_levels": null, "formation_energy_with_fermi_level_at_valence_band_top_eV": null, "formation_energy_with_fermi_level_in_mid_gap_eV": null}, "structure": {"cell": {"a": 9.968, "b": 8.89, "c": 5.554, "beta": 109.84}, "sites": [["Ti", "4e", 0, 0.1019, 0.25], ["Ge", "8f", 0.2049, 0.4139, 0.2571], ["O", "8f", 0.1075, 0.0681, 0.6252], ["O", "8f", 0.1346, 0.4768, 0.9442], ["O", "8f", 0.1418, 0.23, 0.2448]], "relaxed_in": "r²SCAN", "starting_structure": "a calculated one from the Alexandria database"}, "ground_state": {"method": "r²SCAN", "program": "our DFT code", "energy_above_hull_meV_per_atom": 51, "magnetic_order": "none"}, "notes_on_the_results": {"notes": ["The band edges are HSE06's, by our DFT code, 5.1 eV apart. Aligned by the mean electrostatic potential, HSE06's valence-band top lies 0.80 eV below r²SCAN's, and its conduction-band bottom 0.53 eV above r²SCAN's, whose gap is 3.80 eV with the supercell's settings. Unless it is said below, a deep level stays put while those edges move, so its depth changes by that edge's shift.", "The defect's levels aren't settled, since at a charge of +1 a run didn't finish or didn't settle, and at a charge of +4, +2, 0, −1 and −2 the whole cell rearranged. Started from the same rearrangement, the perfect supercell gains nothing that matters in PBEsol, so the rearrangement is the defect's own, and reaches too far for this cell.", "The study goes on without counting those runs of the defect, so none of the numbers below is settled. That leaves no calculated state at a charge of +4 and +1, though one there may be stable. It may lie far lower, so any formation energy below may be far too high, and any charge beyond those that were calculated is a guess. As the Fermi level rises through the gap, the defect's charge goes from +3 to 0, then −2, then −3, then −4. (+3/0) isn't settled: at a charge of +1, a state that holds its electron may be missing. The charge of 0 may not be stable at all, since the state at a charge of +1 may lie lower. (0/−2) lies 2.39 eV above the valence-band top and 2.74 eV below the conduction-band bottom. It takes more than one electron at once (negative U), and there the charge −1 lies 1.76 eV higher. (−2/−3) lies 2.61 eV above the valence-band top and 2.51 eV below the conduction-band bottom. (−3/−4) lies 2.92 eV above the valence-band top and 2.21 eV below the conduction-band bottom.", "At a charge of −4, its 6 nearest O (at first 1.82 to 2.10 Å away) move about 0.3 Å outwards. At a charge of −3, with one unpaired electron and 63% of the atoms' spin on one O, its 6 nearest O (at first 1.82 to 2.10 Å away) move by 0.1 to 0.5 Å outwards. At a charge of −2, with two unpaired electrons and 65% of the atoms' spin on two O, its 6 nearest O (at first 1.82 to 2.10 Å away) move by 0.1 to 0.5 Å outwards. At a charge of 0, one O atom nearby moves 1.0 Å away from the site, and then has 1 O at 1.51 Å and 1 Ge at 1.82 Å, while 5 other O atoms move 0.5 to 1.0 Å, and 4 atoms have between them formed 2 O–O bonds of 1.51 Å. At a charge of +3, with one unpaired electron and 79% of the atoms' spin on five O, one O atom nearby moves 2.5 Å, into the empty site, and then has 2 O at 1.34 to 1.40 Å.", "Formation energy, not settled: 6.31 eV with the Fermi level in mid-gap (3.62 eV at the valence-band top and −3.54 eV at the conduction-band bottom), under the conditions of growth that favour the defect most, with a chemical potential, counted from the element at 0 K, of −7.78 eV for Ti, in equilibrium with O₂ gas at 1000 K and 1 bar and solid TiO₂ from the Materials Project. Under the conditions that favour it least, it costs 3.25 eV more. Where the energy is below zero, the defect would form until it had moved the Fermi level. These energies put the crystal 51 meV per atom above its competing phases of other formulas, so it is taken as level with them, which narrows the chemical potentials' range or fixes them.", "At a charge of −3 the defect can capture a hole from the valence-band top, which frees 2.61 eV. Its luminescence isn't settled, since its levels aren't, so these numbers are only for information. The atoms then move, by 3.4 amu^½ Å in mass-weighted distance, and give 0.95 eV to phonons, so the emission peaks at 1.67 eV. Of that relaxation, 0.27 eV is the correction for the cell's size, mostly for the ions' polarisation beyond it. The motion and its forces are only those within the cell. By the forces that set off that motion, the phonons' mean energy is 42 meV, and so the Huang–Rhys factor is 23. That makes the band 0.47 eV wide at half its height in the cold, and 0.57 eV at 300 K. The two states' parabolas cross 0.73 eV up, which is the classical barrier to capture without light. Any error in HSE06's gap passes into these energies.", "At a charge of +4, +2, +1, 0, −1 and −2 at least one starting structure didn't settle, or rearranged the whole cell, and is left out. At a charge of −2 or above, the vacancy's holes can bond the anions around it in many ways. So further starting structures brought those anions together, or moved one towards the empty site. The most promising new structures, if any, were also relaxed in r²SCAN, and count where it finds them clearly lower. A still lower one isn't ruled out.", "These further numbers aren't settled. States at a charge of +4, +2, 0, −1 and −2 aren't counted, since the whole cell rearranged. If they are counted, then by r²SCAN's own states, at +4, +3, +2, 0, −1, −2, −3 and −4, (+4/+2) lies 0.53 eV above the valence-band top, (+2/0) lies 1.66 eV above the valence-band top, (0/−1) lies 2.16 eV above the valence-band top, (−1/−2) lies 2.35 eV above the valence-band top and (−2/−3) lies 2.24 eV below the conduction-band bottom. The formation energy in mid-gap is then 6.03 eV, under the conditions of growth that favour the defect most. With a calculated band mass of 2 free-electron masses, a hydrogen-like model would bind the electron at a charge of +1 by roughly 0.99 eV, though it doesn't hold for so tight an orbit."]}, "run_times": {"this_property": ["Our DFT code, r²SCAN single point (18 atoms, 36 k-points): 8 s on 4 vCPUs (AMD EPYC).", "Our DFT code, HSE06 single point with band energies (18 atoms, 30 k-points, bands at 3 k-points): 69 s on 16 vCPUs (AMD EPYC).", "Our DFT code, r²SCAN single point with band energies (18 atoms, 90 k-points, bands at 4 k-points): 14 s on 4 vCPUs (AMD EPYC).", "Our DFT code, r²SCAN DFPT Γ-point phonons, permittivity and Born charges with their ground state (18 atoms, 36 k-points, further k-points of its own for the field's response): 34 s on 16 vCPUs (AMD EPYC).", "pydefect, finite-size charge corrections, 58 runs: 2 to 3 s each on 4 vCPUs, summing to 2.0 min.", "Its runs, timed or not, include those on the perfect crystal, and any on an element, but not those behind its hull of competing phases."]}}